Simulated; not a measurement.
{"step": "Si–H–Si → Si–Si + H on a nearby anion, in a cell of charge +1", "site": "a vacancy of O", "place": "5.0 Å into the amorphous SiO₂ from interface 1, orthorhombic HfO₂(100) under amorphous SiO₂", "stack": "orthorhombic HfO₂(100) on amorphous SiO₂", "series": ["the reactions of one O vacancy (at O149, a vacancy of O) in a stack of orthorhombic HfO₂(100) on amorphous SiO₂, by the reagent", "the step Si–H–Si → Si–Si + H on a nearby anion, in a cell of charge +1, at the O vacancy of amorphous SiO₂ in a stack of orthorhombic HfO₂(100) on amorphous SiO₂, by its depth at interface 1, orthorhombic HfO₂(100) under amorphous SiO₂", "Si–H–Si → Si–Si + H on a nearby anion, in a cell of charge +1, at the vacancy that O149 leaves in a stack of orthorhombic HfO₂(100) on amorphous SiO₂, and in stacks of the same bonding, by the share of Zr among Hf and Zr"], "model": "The clean cell has 261 atoms and is 11.3 × 11.3 Å in the plane. It repeats 13 Å of orthorhombic HfO₂ and 13 Å of amorphous SiO₂, with no vacuum. The periodic stack has 13 Å of orthorhombic HfO₂(100), at its own lattice, and 13 Å of amorphous SiO₂, with two abrupt interfaces and no hydrogen. The crystal's longest axis is normal to the interfaces, so it is polarised along them, and not across them. The glass was melted and quenched between the crystal's faces, with springs to keep the crystal whole, on the learned potential NEP89, and then annealed on the learned potential PET-MAD, while a restraint kept the layers from polarising along the normal. This one was chosen from 8 that r²SCAN relaxed, by their energies, gaps, built-in fields and odd coordinations. r²SCAN aged it by keeping whichever of 210 local disturbances lowered it, and relaxed its atoms and its period. It is one model of many possible local structures.", "method": "Plane-wave PAW DFT in our DFT code, with waves that fade out about a cutoff of 510 eV and end at 561, the one k-point (¼, ¼, ¼) and 0.01 eV of Gaussian smearing. A model of springs sketched routes for this step, with its possible partners and the sides from which they meet. A learned potential followed those, and proposed 4 routes. The meta-GGA r²SCAN took a single point at each one's top, and relaxed the ends of the lowest 1, with all atoms free in a fixed lattice. It ran a climbing-image nudged elastic band of five inner images on 1 of them. The screened hybrid HSE06 then relaxed that route's ends and band again. The values in the double range-separated hybrid HISS are single points on HSE06's structures. A charge's periodic images are removed by this study's own solution of Komsa and Pasquarello's model for layered dielectrics. A band edge is the bulk's in the same functional, lined up by the potential in its layer. Every functional's start, top and end were solved with a search for lower electronic states. This is one step at one site of one model, and another mechanism can be lower. The energies have no vibrations, tunnelling or temperature.", "known_errors": "Against 10 measured activation energies of H₂'s reaction with dangling bonds and of the H's loss, with zero-point terms, HSE06 was 0.35 eV off on average (16% of their size). That missed our marks, but beat predicting no change between like cases. The others' mean misses were: HISS 0.36 eV (17%), r²SCAN 0.39 eV (18%). At the Si and Ge of a channel, its barriers counted from H₂ in the gas were on average 0.33 eV too low (21%), and its energies to free an H atom 0.48 eV too high (18%). Some of the measured barriers count from H₂ dissolved in the oxide, which could move that first error by 0.1 eV (6%) either way. Those are all in Si, SiGe, SiC or SiO₂, and no other material's, passivant's or step's energy was checked. In 162 cases drawn at random, a wider search from another seed found a top over 0.1 eV lower in r²SCAN for 11, by up to 1.05 eV (65% of its barrier). In 124 cases, VASP's r²SCAN barrier on the same structures differed by 0.01 eV on average (0.9%).", "notes": ["In r²SCAN an atom over 5 Å away moves by over 0.4 Å between the ends, so the energies may include a change in the stack itself.", "The two paths differ in whether O211–H262 changes, so some of the functionals' spread may come from that.", "HSE06's end relaxed to another structure than r²SCAN's, with an atom over 0.7 Å away, so their reaction energies and the barriers from there can't be compared."], "conventions": "The reaction energy is the end's less the start's. Each is this route's own local minimum, with the reactants or the products side by side, and their lowest form can lie well under it. Atoms keep their numbers in the clean stack, but for added ones and the site's own H, which follow those, and z runs across the layers. Each near atom is given in one periodic image, so a bond may cross the cell's edge. An IAO charge is an atom's charge in our DFT code's intrinsic atomic orbitals. This thin cell's gap is wider than the bulk's, so it can hold a carrier on atoms that it would leave in a thick layer.", "bonds_in_HSE06": {"broken": ["Si182–H262", "Si185–H262"], "formed": ["Si182–Si185", "O211–H262", "O226–H262"]}, "barrier_eV": {"HSE06": 1.47, "HISS": 1.66, "r²SCAN": 1.53}, "reverse_barrier_eV": {"HSE06": 0.55, "HISS": 0.61, "r²SCAN": 0.3}, "reaction_energy_eV": {"HSE06": 0.92, "HISS": 1.05, "r²SCAN": 1.23}, "agreement_of_the_functionals": "The hybrids' path and the others' join different structures, so their values can't be compared.", "paths": {"HSE06": {"distance_along_it_angstrom": [0.0, 0.76, 1.59, 2.39, 3.01, 3.58, 4.32], "uncorrected_energy_eV": [0.0, 0.01, 0.22, 1.47, 1.09, 1.05, 0.93], "lengths_angstrom": {"Si182–Si185": [3.07, 3.05, 2.92, 2.66, 2.47, 2.41, 2.4], "Si182–H262": [1.64, 1.63, 1.62, 1.96, 2.31, 2.28, 2.29], "Si185–H262": [1.7, 1.68, 1.65, 1.88, 2.22, 2.46, 2.81], "O211–H262": [2.47, 2.46, 2.33, 2.21, 2.14, 1.69, 1.33], "O226–H262": [2.53, 2.51, 2.12, 1.26, 0.99, 0.99, 1.07]}}, "r²SCAN": {"distance_along_it_angstrom": [0.0, 0.66, 1.38, 2.04, 2.8, 3.3, 3.75], "uncorrected_energy_eV": [0.0, 0.01, 0.03, 0.31, 1.53, 1.27, 1.23], "lengths_angstrom": {"Si182–Si185": [3.1, 3.07, 3.04, 2.91, 2.66, 2.5, 2.45], "Si182–H262": [1.65, 1.63, 1.62, 1.63, 1.97, 2.27, 2.34], "Si185–H262": [1.71, 1.7, 1.68, 1.65, 1.9, 2.19, 2.28], "O211–H262": [2.49, 2.48, 2.47, 2.32, 2.22, 2.16, 2.07], "O226–H262": [2.53, 2.53, 2.48, 2.06, 1.25, 1.0, 0.99]}}}, "hydrogen's_vibrations_in_r²SCAN": {"moving_atoms_with_all_others_held": ["H262"], "harmonic_modes_per_cm": {"start": [864, 1159, 1636], "top": ["986i", 1108, 1446], "end": [485, 1264, 3160]}, "zero_point_energy_to_add_eV": {"barrier": {"H": -0.069, "D": -0.048}, "reverse_barrier": {"H": -0.146, "D": -0.103}, "reaction_energy": {"H": 0.077, "D": 0.055}}}, "rates": {"about": "Estimates as (kT/h) exp(−barrier/kT), with any zero-point term above, and with no entropy or tunnelling. They are for atoms that already lie as at that end, so the supply of a reactant isn't in them. A barrier under 0.15 eV has none, nor has a path with no top between its ends, or an end that is held or that lies over a dip. The isotope ratio is from the harmonic partition functions of the modes above. An error of 0.1 eV is a factor of 18 at 125 °C, and of 6 at 400 °C.", "forward at 125 °C": {"log10_per_second": {"HSE06": -4.8, "HISS": -7.2, "r²SCAN": -5.6}, "rate_over_that_with_D_for_every_moving_H": 1.9}, "forward at 400 °C": {"log10_per_second": {"HSE06": 2.7, "HISS": 1.2, "r²SCAN": 2.2}, "rate_over_that_with_D_for_every_moving_H": 1.6}, "reverse at 125 °C": {"log10_per_second": {"HSE06": 7.8, "HISS": 7.0, "r²SCAN": 11.0}, "rate_over_that_with_D_for_every_moving_H": 3.9}, "reverse at 400 °C": {"log10_per_second": {"HSE06": 10.1, "HISS": 9.7, "r²SCAN": 12.0}, "rate_over_that_with_D_for_every_moving_H": 2.4}}, "electrons_in_HSE06": {"gap of orthorhombic HfO₂, eV": 6.03, "start": {"iao_charges": {"H262": -0.24, "Si182": 1.75, "Si185": 1.78, "O211": -0.91}, "localised orbitals over the valence edge of orthorhombic HfO₂": [{"eV": 5.24, "spin": "both", "filling": 0.0, "largest_shares": {"H262": 0.27, "Si185": 0.2, "Si182": 0.17, "O148": 0.07}}]}, "top": {"iao_charges": {"H262": 0.17, "Si182": 1.51, "Si185": 1.52, "O211": -0.93}, "localised orbitals over the valence edge of orthorhombic HfO₂": [{"eV": -0.73, "spin": "both", "filling": 1.0, "largest_shares": {"H262": 0.09, "Si182": 0.05, "O226": 0.05, "Si185": 0.05}}, {"eV": 6.28, "spin": "both", "filling": 0.0, "largest_shares": {"Si182": 0.18, "H262": 0.17, "Si185": 0.08, "O226": 0.07}}]}, "end": {"iao_charges": {"H262": 0.38, "Si182": 1.36, "Si185": 1.41, "O211": -0.87}, "localised orbitals over the valence edge of orthorhombic HfO₂": [{"eV": -0.37, "spin": "both", "filling": 1.0, "largest_shares": {"Si182": 0.12, "Si185": 0.11, "O209": 0.06, "O210": 0.04}}]}}, "ends_in_HSE06": {"start": [{"atom": "H262", "bonds_angstrom": {"Si182": 1.641, "Si185": 1.696}, "bond_angles_degrees": [134.1]}, {"atom": "Si182", "bonds_angstrom": {"O211": 1.566, "O148": 1.572, "O210": 1.577, "H262": 1.641}, "bond_angles_degrees": [100.9, 101.0, 111.0, 113.6, 114.1, 114.5]}, {"atom": "Si185", "bonds_angstrom": {"O224": 1.566, "O209": 1.586, "O194": 1.587, "H262": 1.696}, "bond_angles_degrees": [96.1, 100.1, 109.8, 113.7, 114.4, 119.0]}, {"atom": "O211", "bonds_angstrom": {"Si182": 1.566, "Si172": 1.629}, "bond_angles_degrees": [140.3]}], "end": [{"atom": "H262", "bonds_angstrom": {"O226": 1.066, "O211": 1.329}, "bond_angles_degrees": [170.6]}, {"atom": "Si182", "bonds_angstrom": {"O148": 1.594, "O210": 1.614, "O211": 1.659, "Si185": 2.402}, "bond_angles_degrees": [92.6, 106.7, 107.0, 108.1, 108.3, 131.6]}, {"atom": "Si185", "bonds_angstrom": {"O224": 1.596, "O209": 1.621, "O194": 1.653, "Si182": 2.402}, "bond_angles_degrees": [91.3, 106.9, 109.3, 111.5, 111.9, 123.7]}, {"atom": "O211", "bonds_angstrom": {"H262": 1.329, "Si172": 1.65, "Si182": 1.659}, "bond_angles_degrees": [99.4, 102.3, 149.9]}]}, "near_atoms_in_HSE06_angstrom": {"start": {"H262": [0.49, -1.04, 0.15], "O226": [-0.47, 1.28, -0.17], "Si185": [1.94, -0.28, -0.31], "Si182": [-0.56, -2.06, -0.59], "O211": [-1.68, -1.06, -1.05], "Si181": [0.18, 1.61, -1.61], "O194": [1.63, 0.86, -1.37], "Si155": [-1.79, 1.63, 0.69], "O224": [2.5, 0.11, 1.09], "O217": [-1.72, 0.89, 2.11], "O213": [-0.52, 0.82, -2.83], "O210": [0.35, -2.61, -1.76], "O148": [-1.06, -3.17, 0.4], "O209": [2.6, -1.57, -0.94], "O222": [-3.03, 1.02, -0.2], "Si172": [-3.15, -0.55, -0.59], "O255": [0.27, 3.19, -1.82], "O238": [-1.75, 3.21, 0.91], "Si162": [1.92, -2.43, -2.16], "Si156": [3.15, 1.22, 2.1], "O206": [-3.58, -1.39, 0.71], "O254": [1.91, -1.46, -3.42], "O215": [3.27, 2.65, 1.36], "Si173": [-0.71, -4.1, 1.69], "O240": [-4.11, -1.0, -1.8], "O228": [0.86, -4.26, 1.73], "Si166": [-5.05, -2.34, -1.97]}, "top, those over 0.1 Å from the start": {"H262": [0.0, 0.0, 0.0], "O226": [-0.45, 1.17, -0.15], "Si185": [1.83, -0.32, -0.3], "Si182": [-0.33, -1.87, -0.47], "O211": [-1.67, -1.14, -0.88], "O210": [0.32, -2.5, -1.79], "O148": [-0.53, -3.02, 0.61], "O238": [-1.66, 3.21, 0.79], "Si173": [-0.59, -4.16, 1.76], "O228": [0.87, -4.74, 2.01]}, "end, those over 0.1 Å from the start": {"H262": [-0.98, 0.25, -0.49], "O226": [-0.69, 1.25, -0.27], "Si185": [1.74, -0.45, -0.22], "Si182": [-0.18, -1.89, -0.37], "O211": [-1.52, -0.95, -0.66], "O194": [1.58, 0.88, -1.19], "Si155": [-1.96, 1.69, 0.76], "O224": [2.41, -0.01, 1.17], "O210": [0.31, -2.51, -1.78], "O148": [-0.66, -3.11, 0.53], "O209": [2.65, -1.51, -1.02], "O222": [-3.15, 0.95, -0.07], "Si172": [-3.12, -0.65, -0.44], "Si156": [3.08, 1.12, 2.09], "O206": [-3.57, -1.53, 0.81], "O215": [3.19, 2.55, 1.33], "Si173": [-0.6, -4.16, 1.76], "O240": [-3.91, -1.14, -1.74], "O228": [0.87, -4.71, 1.98]}}, "run_times": ["r²SCAN relaxation in our DFT code (261 atoms): 95 s on 16 vCPUs (AMD EPYC).", "r²SCAN single point with a search for lower states in our DFT code (261 atoms): 261 s on 16 vCPUs (AMD EPYC).", "sketches of the reaction's routes from a model of springs: 4 s on 2 vCPUs (AMD EPYC).", "searches for saddles and their ends with a learned potential, and not DFT (261 atoms): 26 s on one shared H100.", "r²SCAN single point in our DFT code, 4 runs (261 atoms): 80 to 125 s each on 16 vCPUs (AMD EPYC, Intel Xeon, Intel Xeon 6975P-C).", "r²SCAN relaxation of a reaction's end in our DFT code, 2 runs (261 atoms): 149 to 380 s each on 16 vCPUs (AMD EPYC, AMD EPYC 9755).", "r²SCAN elastic band in our DFT code (261 atoms): 45 s on one H100.", "r²SCAN single point with a search for lower states in our DFT code, 3 runs (261 atoms): 17 to 18 s each on one H100.", "HSE06 relaxation in our DFT code (261 atoms): 481 s on 32 vCPUs (AMD EPYC).", "HSE06 single point with a search for lower states in our DFT code (261 atoms): 63 s on one H200.", "HSE06 relaxation of a reaction's end in our DFT code, 2 runs (261 atoms): 22 to 28 s each on one H100.", "HSE06 elastic band in our DFT code (261 atoms): 132 s on one H100.", "HSE06 single point with a search for lower states in our DFT code, 3 runs (261 atoms): 60 s each on one H100.", "HISS single point with a search for lower states in our DFT code, 3 runs (261 atoms): 76 to 77 s each on one H100.", "HISS single point with a search for lower states in our DFT code (261 atoms): 75 s on one H200.", "r²SCAN displacements of hydrogen in our DFT code, 3 runs (261 atoms): 462 to 515 s each on 16 vCPUs (Intel Xeon 6975P-C)."]}